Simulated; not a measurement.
{"formula": "Y3ZnIn2", "space_group": "P-3m1", "property": "electric field gradients and quadrupole couplings", "method": {"name": "r²SCAN", "program": "dft", "known_error": "In our tests on 74 crystals, 83 quadrupole couplings of various elements lay typically 10% from the measured ones, and within 25% four times in five, though small ones can be far off."}, "notes": ["The gradients are for atoms at rest. Vzz is the tensor's principal value of largest size. A coupling is the size of eQVzz/h, for the isotope's tabulated quadrupole moment Q (Stone, IAEA, INDC(NDS)-0833, 2021). A site's number counts its element's sites in the structure's order.", "Spin–orbit coupling is left out, which can move the gradients at and beside In. In our tests it moved some heavy elements' by next to nothing, and Bi's in Bi₂Se₃ by over half."], "caution": "Some of these results are doubtful; see the notes after them.", "structure": {"cell": {"a": 5.227, "c": 12.823}, "sites": [["Y", "2c", 0, 0, 0.2445], ["Y", "2d", "1/3", "2/3", 0.0822], ["Y", "2d", "1/3", "2/3", 0.5885], ["Zn", "2d", "1/3", "2/3", 0.8346], ["In", "1a", 0, 0, 0], ["In", "1b", 0, 0, 0.5], ["In", "2d", "1/3", "2/3", 0.3295]], "relaxed_in": "r²SCAN", "starting_structure": "a calculated one from the Alexandria database"}, "values": {"sites": {"Y1": {"Vzz_1e21_V_per_m2": -0.38, "asymmetry": 0.0}, "Y2": {"Vzz_1e21_V_per_m2": 0.79, "asymmetry": 0.0}, "Y3": {"Vzz_1e21_V_per_m2": -0.14, "asymmetry": 0.0}, "Zn": {"Vzz_1e21_V_per_m2": 0.17, "asymmetry": 0.0, "isotope": "67Zn", "quadrupole_coupling_size_MHz": 0.487, "highest_NQR_line_MHz": 0.146}, "In1": {"Vzz_1e21_V_per_m2": -1.5, "asymmetry": 0.0, "Vzz_axis": "along c (towards a neighbouring Y)", "isotope": "115In", "quadrupole_coupling_size_MHz": 27.9, "highest_NQR_line_MHz": 4.65}, "In2": {"Vzz_1e21_V_per_m2": -0.35, "asymmetry": 0.0, "Vzz_axis": "along c (towards a neighbouring Y)", "isotope": "115In", "quadrupole_coupling_size_MHz": 6.54, "highest_NQR_line_MHz": 1.09}, "In3": {"Vzz_1e21_V_per_m2": 1.66, "asymmetry": 0.0, "Vzz_axis": "along c (towards a neighbouring Y)", "isotope": "115In", "quadrupole_coupling_size_MHz": 31.1, "highest_NQR_line_MHz": 5.18}}}, "ground_state": {"method": "r²SCAN", "program": "dft", "energy_above_hull_meV_per_atom": 39, "magnetic_order": "none"}, "notes_on_the_results": {"notes": ["At In1, a coarser mesh of k-points changes the gradient by 6%.", "At In2, a coarser mesh of k-points changes the gradient by 14%.", "By Löwdin's projections, In1's p orbital along the axis of Vzz holds 0.95 electrons, and the two across it 0.95 each on average; In2's p orbital along the axis of Vzz holds 0.80 electrons, and the two across it 0.79 each on average; In3's p orbital along the axis of Vzz holds 0.86 electrons, and the two across it 0.88 each on average. These counts move charge from anions to cations, so they compare only between sites with like neighbours, and to about 0.03 electron. In our tests an imbalance of under 0.2 electron followed the gradient poorly.", "At Y1, Y2, Y3 and Zn, a coarser mesh of k-points may change the gradient by up to a quarter, or by 0.04 × 10²¹ V/m² where it is small."]}, "run_times": {"this_property": ["r²SCAN single point with electric field gradients, 2 runs (12 atoms): 9 s (400 k-points) and 11 s (576 k-points) on 16 vCPUs (AMD EPYC).", "r²SCAN single point (12 atoms, 400 k-points): 11 s on 16 vCPUs (AMD EPYC).", "Together these used 8.3 vCPU-minutes."]}}